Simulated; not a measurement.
{"formula": "Sc2AlSi", "space_group": "Amm2", "property": "Bader charges", "method": {"name": "r²SCAN, with Bader's analysis of the density", "program": "our DFT code", "known_error": "In our tests on over 100 crystals, our DFT code's and VASP's mean charges of an element differed by 0.01 e in the median, and by about 0.3 e at most, in perchlorates, where our DFT code's match a calculation with all the electrons."}, "notes": ["Sites are numbered by element in the order of the structure's list, and are given only where an element's atoms differ by 0.05 e or more.", "A Bader charge is not an oxidation state: in a salt it's usually smaller, and in an alloy it also counts how the atoms share the space.", "Our own script averages the atoms' charges, and gives any maximum of the density on a bond between two like atoms of a non-metal or metalloid to those atoms.", "Electrons between the atoms, as in an electride, count as an atom's unless the density has a maximum there."], "structure": {"cell": {"a": 3.813, "b": 4.044, "c": 10.168}, "sites": [["Sc", "2a", 0, 0, 0], ["Sc", "2b", 0.5, 0, 0.2789], ["Al", "2a", 0, 0, 0.7159], ["Si", "2b", 0.5, 0, 0.5583]], "relaxed_in": "r²SCAN", "starting_structure": "a calculated one from the Alexandria database"}, "values": {"mean_charges_e": {"Sc": 1.45, "Al": -0.41, "Si": -2.5}, "charges_of_unlike_sites_e": {"Sc1": 1.49, "Sc2": 1.42}, "mean_basin_volumes_Å3": {"Sc": 12.6, "Al": 21.9, "Si": 31.2}}, "ground_state": {"method": "r²SCAN", "program": "our DFT code", "energy_above_hull_meV_per_atom": 55, "magnetic_order": "none"}, "run_times": {"this_property": ["Our DFT code, r²SCAN single point with Bader charges (4 atoms, 2,646 k-points): 27 s on 4 vCPUs (AMD EPYC)."]}}